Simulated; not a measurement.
{"formula": "Ba2ZnO3", "space_group": "C2/c", "property": "effective masses", "method": {"name": "r²SCAN without spin–orbit coupling or phonons, as the bare bands' conductivity masses, averaged over each edge's carriers at 300 K", "program": "The DFT code and BoltzTraP2 26.3.1", "known_error": "We have no test on bands as narrow as its holes', whose masses depend strongly on the functional, and whose real carriers often hop as small polarons, while in our tests the electrons' masses of 12 semiconductors were 8% off HSE06's."}, "notes": ["A carrier's mass is the harmonic mean over directions.", "The distance to the next band is the least at one k-point, among the states within 0.1 eV of the edge.", "Coordinates of k are in the reciprocal axes of the conventional cell.", "The remaining notes are on the crystal's structure and ground state.", "A crystal with this formula and space group has been made, but this one began from another, predicted structure, and needn't have the same arrangement of atoms.", "The gap in r²SCAN is typically 20 to 30% too narrow, by our tests."], "caution": "Some of these results are doubtful; see the notes after them.", "structure": {"cell": {"a": 10.648, "b": 6.598, "c": 6.818, "beta": 112.9}, "sites": [["Ba", "8f", 0.1628, 0.1643, 0.1909], ["Zn", "4e", 0, 0.6003, 0.25], ["O", "4e", 0, 0.8922, 0.25], ["O", "8f", 0.1588, 0.4783, 0.447]], "relaxed_in": "r²SCAN", "starting_structure": "a calculated one from the Alexandria database"}, "values": {"electron_mass_mₑ": 0.42, "electron_masses_by_direction_mₑ": {"at 7° from the normal to the bc plane": 0.38, "along b": 0.44, "at 7° from c": 0.46}, "electron_density_of_states_mass_mₑ": 0.42, "effective_density_of_conduction_states_at_300_K_per_cm3": 6.8e+18, "conduction_bottom_at": "Γ", "distance_to_the_next_conduction_band_eV": 0.99, "hole_mass_mₑ": 5.8, "hole_masses_by_direction_mₑ": {"at 11° from the normal to the ab plane": 3.5, "along b": 7.8, "at 11° from a": 10}, "hole_density_of_states_mass_mₑ": 12, "effective_density_of_valence_states_at_300_K_per_cm3": 1e+21, "valence_top_at": "near k = (1.02, 0, −0.31)", "distance_to_the_next_valence_band_eV": 0.0}, "ground_state": {"method": "r²SCAN", "program": "dft", "energy_above_hull_meV_per_atom": 48, "magnetic_order": "none"}, "notes_on_the_results": {"notes": ["HSE06 puts the valence top near k = (0, 0.25, 0), so the holes' masses may differ from these.", "The remaining notes are on the crystal's structure and ground state.", "The crystal lies 48 meV per atom above another structure of this formula, a measured one (COD 2002534) in space group C2/c too but with its atoms arranged differently."]}, "run_times": {"this_property": ["r²SCAN single point with band energies, 6 runs (12 atoms, 48 k-points): from 5 s (bands at 73 k-points) to 14 s (bands at 257 k-points) on 16 vCPUs (AMD EPYC), summing to 52 s.", "r²SCAN single point with band energies (12 atoms, 48 k-points, bands at 1 k-point): 5 s on 4 vCPUs (AMD EPYC).", "BoltzTraP2, band interpolation and Boltzmann transport (12 atoms, 6 bands, 656 irreducible k-points): 29 s on 4 vCPUs (Intel Xeon).", "Together these used 16 vCPU-minutes."]}}